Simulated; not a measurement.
{"property": "how strain changes a point defect's energies", "host": "rock-salt TaC", "formula": "TaC", "defect": "Si on a site of Ta", "symbol": "Si_Ta", "method": "Plane-wave PAW DFT, in a supercell of 128 sites with 6×6×6 k-points, Methfessel–Paxton smearing of 0.2 eV and the defect's own symmetry, at 0 K and without vibrations, dispersion or spin–orbit coupling. It started on that site and was rattled and relaxed, and no other site was searched. PBEsol relaxed the atoms to 0.005 eV/Å without strain, and to 0.01 at each strain of the series. r²SCAN and RPBE each moved the atoms again, without strain. Each method has its own lattice and elastic constants, and its cutoff's middle is 390 eV in PBEsol, 450 eV in r²SCAN and 390 eV in RPBE. Each relaxed cell was searched for lower electronic states of that symmetry. A strained one starts from the unstrained structure and magnetic order, so another form may come lower under strain. Dipoles come from the stress less the perfect supercell's, averaged over the defect's own symmetry.", "known_error": "On about 4×4×4 k-points the main method (PBEsol, or RPBE in Fe, Co and Ni) missed 63 measured volumes of solutes and vacancies in elemental metals by just over 25% of their mean size on average, with every clear sign right, which narrowly fails a mark that was set beforehand. It was worst in iron and for both vacancies that were checked, whose contractions came out about twice the measured ones. No compound was checked. The series' departures from straight lines depend on the k-mesh, and are unsure.", "definitions": "Strain and stress are positive in tension. The conventional cell's a lies along x and its b in the plane of x and y, and tensors are listed as xx, yy, zz, yz, xz and xy. The elastic dipole is minus the formation energy's slope in the strain, with the atoms' chemical potentials fixed. The relaxation volume is that energy's slope in the pressure, where 1 Å³ is 6.24 meV/GPa. It's the crystal's change of volume at a fixed number of sites. An atom's listed neighbours are only its nearest, and may leave out bonds that are over about a tenth longer. Under biaxial strain the crystal is a film on the named plane with a free face, and under uniaxial stress a bar along the named direction with free sides, both by linear elasticity.", "notes": [], "host_crystal": {"space_group": "Fm-3m", "a_b_c_Å": {"PBEsol": [4.439, 4.439, 4.439], "r²SCAN": [4.462, 4.462, 4.462], "RPBE": [4.495, 4.495, 4.495]}, "volume_per_atom_Å3": {"PBEsol": 10.93, "r²SCAN": 11.1, "RPBE": 11.36}, "bulk_modulus_GPa": {"PBEsol": 341, "r²SCAN": 336, "RPBE": 310}, "elastic_constants_in_PBEsol_GPa": {"C11": 774, "C12": 125, "C44": 185}}, "structure_in_PBEsol": {"point_group_within_0.04_Å": "m-3m", "in_words": "One Si has 6 C at 2.10 Å, and lies on a site of Ta, which in the perfect crystal has 6 neighbours at a mean 2.22 Å.", "nearest_atoms_Å": ["Si 0.00 0.00 0.00", "C 2.10 0.00 0.00", "C 0.00 0.00 -2.10", "C 0.00 0.00 2.10", "C 0.00 -2.10 0.00", "C 0.00 2.10 0.00", "C -2.10 0.00 0.00"]}, "Bader_charges_and_volumes_in_PBEsol": "Si +2.32 e and 5.5 Å³; the perfect host's C -1.86 e and 10.9 Å³; the perfect host's Ta +1.86 e and 10.9 Å³", "elastic_dipole_eV": {"PBEsol": [-7.1, -7.1, -7.1, 0.0, 0.0, 0.0], "r²SCAN": [-7.2, -7.2, -7.2, 0.0, 0.0, 0.0], "RPBE": [-6.4, -6.4, -6.4, 0.0, 0.0, 0.0]}, "relaxation_volume_Å3": {"PBEsol": -3.3, "r²SCAN": -3.4, "RPBE": -3.3}, "slopes_of_the_formation_energy": {"meV_per_%_of_biaxial_strain": {"(0 0 1)": {"PBEsol": 119, "r²SCAN": 118, "RPBE": 106}}, "meV_per_%_of_strain_under_uniaxial_stress": {"[1 0 0]": {"PBEsol": 51, "r²SCAN": 50, "RPBE": 45}}}, "agreement_of_the_methods": "Each of the defect's volumes and slopes has 3 methods. Of the 3 that aren't close to zero, they agree on every sign, and their range is a median 11% of the largest size.", "series_in_PBEsol": {"hydrostatic_pressure": {"volume_change_%": [-1.5, 0.0, 1.5], "pressure_GPa": [5.29, 0.0, -4.95], "defect": {"change_in_formation_energy_meV": [-112, 0, 100], "mean_distance_from_Si_to_its_6_nearest_C_Å": [2.084, 2.097, 2.111]}}, "biaxial_strain_on_(0 0 1)": {"strain_%": [-2.0, -1.0, 0.0, 1.0, 2.0], "stress_GPa": [-19.39, -9.12, 0.0, 8.07, 15.18], "volume_change_per_unit_strain": 1.68, "defect": {"change_in_formation_energy_meV": [-314, -137, 0, 104, 181], "mean_distance_from_Si_to_its_6_nearest_C_Å": [2.067, 2.082, 2.097, 2.113, 2.129]}}, "uniaxial_stress_along_[1 0 0]": {"strain_%": [-1.0, 0.0, 1.0], "stress_GPa": [-7.78, 0.0, 7.0], "volume_change_per_unit_strain": 0.72, "defect": {"change_in_formation_energy_meV": [-59, 0, 43], "mean_distance_from_Si_to_its_6_nearest_C_Å": [2.091, 2.097, 2.105]}}}, "run_times": ["PBEsol relaxation, in the DFT code (128 atoms): 96 s on 32 vCPUs (AMD EPYC 9755).", "PBEsol relaxation and search for lower states of the perfect supercell, in the DFT code (128 atoms): 142 s on 32 vCPUs (Intel Xeon).", "PBEsol relaxation and search for lower states, in the DFT code (128 atoms): 653 s on 32 vCPUs (AMD EPYC 9755).", "PBEsol relaxations and searches for lower states under strain of the perfect supercell, in the DFT code, 3 runs (128 atoms): 517 to 1,836 s each on 32 vCPUs (AMD EPYC, Intel Xeon).", "PBEsol relaxations and searches for lower states under strain, in the DFT code, 3 runs (128 atoms): 1,306 to 3,885 s each on 32 vCPUs (AMD EPYC 9755, Intel Xeon).", "r²SCAN relaxation and search for lower states of the perfect supercell, in the DFT code (128 atoms): 193 s on 32 vCPUs (AMD EPYC).", "r²SCAN relaxation and search for lower states, in the DFT code (128 atoms): 722 s on 32 vCPUs (Intel Xeon).", "RPBE relaxation and search for lower states of the perfect supercell, in the DFT code (128 atoms): 167 s on 32 vCPUs (Intel Xeon).", "RPBE relaxation and search for lower states, in the DFT code (128 atoms): 942 s on 32 vCPUs (Intel Xeon)."]}